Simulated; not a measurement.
{"formula": "CaTe", "space_group": "Fm-3m", "property": "the band gap as a Kohn–Sham gap plus an explicit derivative discontinuity", "method": {"name": "the GLLB-SC potential, starting from the crystal as relaxed in r²SCAN+rVV10", "program": "GPAW 26.7.0", "run_in": "GLLB-SC", "in_general": "Kuisma and colleagues' potential (2010) models exact exchange, and jumps when an electron is added. It runs self-consistently on the ground state's structure, in any antiferromagnetic order, without spin–orbit coupling. Against measured gaps (Tran and Blaha's list, 2017), at measured cells, ours err by 0.35 eV without bias for 29 common s–p semiconductors. They average 0.8 eV too high for 19 wide-gap insulators, and 0.9 too low for four copper(I) compounds. GPAW gives the levels and the discontinuity, and our own scripts find the band edges. Any check in JDFTx uses pseudopotentials from an atomic solver of our own, since it can't read GPAW's files."}, "values": {"band_gap_in_GLLB-SC_in_eV": 3.08, "excess_of_the_least_direct_gap_over_the_band_gap_in_GLLB-SC_in_eV": 1.07}, "structure": {"cell": {"a": 6.348}, "sites": [["Ca", "4a", 0, 0, 0], ["Te", "4b", 0.5, 0.5, 0.5]], "relaxed_in": "r²SCAN+rVV10", "starting_structure": "a measured one from the Crystallography Open Database"}, "notes_on_the_results": {"notes": ["Band gap in GLLB-SC, by GPAW, on the structure that r²SCAN+rVV10 gave: 3.08 eV, indirect, from Γ to X. The least direct gap is 4.15 eV, at X.", "The Kohn–Sham levels lie 2.08 eV apart, and the derivative discontinuity raises the empty ones by 1.00 eV.", "Band gap in r²SCAN+rVV10 itself, by our DFT code in the ground state: 1.88 eV, indirect, from Γ to X."]}, "run_times": {"this_calculation": ["GPAW, GLLB-SC ground state and band-edge search (2 atoms, 5×5×5 k-mesh): 20 s on 16 vCPUs (Intel Xeon)."]}}